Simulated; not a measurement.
{"formula": "NaNi2AtO6", "space_group": "R3", "property": "effective masses", "method": {"name": "r²SCAN+U without spin–orbit coupling or phonons, as the bare bands' conductivity masses, averaged over each edge's carriers at 300 K", "program": "The DFT code and BoltzTraP2 26.3.1"}, "notes": ["A carrier's mass is the harmonic mean over directions.", "The distance to the next band is the least at one k-point, among the states within 0.1 eV of the edge.", "A density-of-states mass is that of one band with both spins which would hold as many carriers.", "Spin–orbit coupling on its heavy atoms can change the masses markedly.", "The moments are held in their order, which a real crystal may have lost at 300 K. Another order, even of nearly the same energy, can halve or double a heavy mass.", "These masses can depend strongly on the U, and with the same U two codes differed by a quarter in one of our tests. Real carriers in such a crystal may hop as small polarons, which are left out.", "Coordinates of k are in the reciprocal axes of the conventional cell.", "The remaining notes are on the crystal's structure and ground state.", "Nearly all the compounds of At from which the hull is built are copies of like elements' compounds, so a missing competing phase is likelier than usual.", "Spin–orbit coupling, left out unless a result names it, is strong in At. In our r²SCAN tests it raised four astatides' formation energies by 0.2 eV per At atom, lowered KAtF₄'s by as much, and narrowed the astatides' gaps by up to 0.9 eV.", "In our tests on oxides of divalent Mn or Ni, the gap in r²SCAN with a U was mostly too narrow, by up to 1.8 eV.", "r²SCAN+U can choose the wrong magnetic order, or give one to a crystal that really has none."], "caution": "Some of these results are doubtful; see the notes after them.", "values": {"electron_mass_mₑ": 0.6, "electron_masses_by_direction_mₑ": {"in the ab plane": 0.57, "along c": 0.66}, "electron_density_of_states_mass_mₑ": 0.43, "effective_density_of_conduction_states_at_300_K_per_cm3": 7e+18, "conduction_bottom_at": "Γ", "distance_to_the_next_conduction_band_of_its_spin_eV": 3.15, "distance_to_the_conduction_bottom_of_the_other_spin_eV": 0.03, "hole_mass_mₑ": 14, "hole_masses_by_direction_mₑ": {"in the ab plane": 12, "along c": 22}, "hole_density_of_states_mass_mₑ": 14, "effective_density_of_valence_states_at_300_K_per_cm3": 1.4e+21, "valence_top_at": "near k = (0, 0, 1.29)", "distance_to_the_next_valence_band_of_its_spin_eV": 0.0, "distance_to_the_valence_top_of_the_other_spin_eV": 0.15}, "structure": {"cell": {"a": 5.289, "c": 14.428}, "sites": [["Na", "3a", 0, 0, 0], ["Ni", "3a", 0, 0, 0.2061], ["Ni", "3a", 0, 0, 0.7151], ["At", "3a", 0, 0, 0.518], ["O", "9b", -0.0001, 0.3235, 0.1185], ["O", "9b", 0.0704, 0.7116, 0.2759]], "relaxed_in": "r²SCAN+U (U = 2.4 eV on Ni)", "starting_structure": "a guess, made by putting other elements into another crystal's structure, with its cell estimated from like compounds, by learned potentials and a fit to DFT's volumes"}, "ground_state": {"method": "r²SCAN+U", "program": "dft", "energy_above_hull_meV_per_atom": 77, "magnetic_order": "ferrimagnetic"}, "notes_on_the_results": {"notes": ["The gap of these bands, 0.66 eV, is well under HSE06's, 1.58, but HSE06 can overstate the gaps of such compounds, so either may be the nearer.", "The remaining notes are on the crystal's structure and ground state.", "Its opposed Ni moments are equal, as in an antiferromagnet, and it counts as ferrimagnetic only because no symmetry relates their sites."], "on_the_method": {"known_error": "We have no test on magnets or on bands as narrow as its holes', whose masses depend strongly on the functional and the U, and whose real carriers often hop as small polarons."}}, "run_times": {"this_property": ["r²SCAN+U single point with band energies, 5 runs (10 atoms, 7×7×7 k-mesh, spin-polarised): from 32 s (bands at 155 k-points) to 88 s (bands at 320 k-points) on 16 vCPUs (Intel Xeon), summing to 4.8 min.", "r²SCAN+U single point with band energies (10 atoms, 7×7×7 k-mesh, bands at 1 k-point, spin-polarised): 65 s on 4 vCPUs (Intel Xeon).", "BoltzTraP2, band interpolation and Boltzmann transport (10 atoms, 6 bands, 493 irreducible k-points): 9 s on 4 vCPUs (AMD EPYC).", "Together these used 81 vCPU-minutes."]}}